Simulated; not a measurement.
{"formula": "TaPd", "space_group": "P4/nmm", "property": "vacancy", "of": {"defect": "Ta vacancy", "charge": 0}, "method": {"name": "r²SCAN supercell, relaxed in a fixed cell", "program": "dft", "known_error": "In 25 pure metals the vacancy's energy was 0.3 eV from the measured one on average and up to 1.1 eV off; no alloy or metallic compound was checked, and of magnetic compounds only two oxides, whose O vacancies were 0.3 and 0.9 eV too high."}, "notes": ["It is in a supercell of 48 atoms that repeats every 9.5 Å.", "In the compound the chemical potential of Ta is at most its element's, and wherever it is lower, the vacancy costs less by as much.", "The values leave out spin–orbit coupling."], "values": {"formation_energy_with_its_atom_put_in_its_element_eV": 2.71, "the_same_with_no_atom_moved_eV": 3.02, "element_as": "bcc Ta (space group Im-3m)", "change_of_net_moment_muB": 0.0}, "structure": {"origin_choice": 2, "cell": {"a": 3.287, "c": 6.068}, "sites": [["Ta", "2c", 0.25, 0.25, 0.1446], ["Pd", "2c", 0.25, 0.25, 0.6307]], "relaxed_in": "r²SCAN", "starting_structure": "a calculated one from the Materials Project"}, "ground_state": {"method": "r²SCAN", "program": "dft", "energy_above_hull_meV_per_atom": 0, "magnetic_order": "none"}, "notes_on_the_results": {"notes": ["Relaxing moves the nearest atoms: 6 Pd by between 0.17 Å inwards and 0.10 Å outwards; 4 Ta by 0.06 Å inwards on average.", "A learned potential (PET-OMat) gave DFT its first guess, and found no other low minimum by pushing the atoms around this vacancy."]}, "run_times": {"this_property": ["The learned potential PET-OMat, relaxations of a supercell with a vacancy (47 atoms, 1 defect position): 23 s on 16 vCPUs (Intel Xeon).", "r²SCAN relaxation in a fixed cell, 2 runs (24 k-points): 2.6 min (48 atoms, 4 steps) and 3.4 min (47 atoms, 5 steps) on 16 vCPUs (AMD EPYC).", "r²SCAN single point, 5 runs: from 17 s (4 atoms, 2,160 k-points) to 5.4 min (47 atoms, 180 k-points) on 16 vCPUs (AMD EPYC), summing to 12 min.", "r²SCAN single point (4 atoms, 288 k-points): 3 s on 4 vCPUs (AMD EPYC).", "Together these used 4.9 vCPU-hours.", "Its runs, timed or not, include those on the perfect crystal, but not any shared ones behind its element's energy."]}}